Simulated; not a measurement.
{"formula": "Cs3CoI5", "space_group": "Pnma", "property": "refractive index and optical absorption", "method": {"name": "r²SCAN+U+rVV10 by independent particles, moved to HSE06's gap, without excitons, local fields, phonons or spin–orbit coupling", "program": "dft", "known_error": "We have no test on magnets, and in our tests on 54 other crystals with direct gaps over 1.2 eV, it missed the refractive index measured below the gap by 3% on average."}, "notes": ["In a magnet one shift for all transitions is crude, and those within an ion's own shell, which colour many such crystals, are missing. If p, d or f levels of I form a band edge, spin–orbit coupling mixes them, which can brighten a weak or forbidden transition, though not one that parity forbids.", "Spin–orbit coupling, which is left out, narrows the band gap by an estimated 0.20 eV, and may move the onsets by as much.", "The onsets share the error of HSE06's gap. In our tests on 44 magnetic insulators of 3d metals, HSE06 missed the measured gap, mostly an edge of absorption, by 0.7 eV on average, and was usually too wide.", "Coordinates of k are in the reciprocal axes of the conventional cell.", "The remaining notes are on the crystal's structure and ground state.", "In our tests on five chlorides and bromides, the gap in r²SCAN with a U was up to 1.5 eV too narrow.", "With spin–orbit coupling a gap in r²SCAN+U+rVV10 is usually too narrow, so it needn't be nearer the real one than the gap without.", "r²SCAN+U+rVV10 can choose the wrong magnetic order, or give one to a crystal that really has none."], "caution": "The crystal's structure or ground state is in some doubt; see the notes after the results.", "values": {"refractive_index_at_long_wavelengths": 1.83, "electronic_permittivity": 3.35, "refractive_index_at_589_nm": 1.88, "refractive_index_at_589_nm_by_polarisation": {"along a": 1.87, "along b": 1.89, "along c": 1.88}, "birefringence_at_long_wavelengths": 0.019, "birefringence_at_589_nm": 0.02, "abbe_number": 21, "onset_of_direct_absorption_at_1_per_μm_eV": 3.41, "onset_above_band_gap_eV": 0.13, "onset_of_direct_absorption_at_10_per_μm_eV": 3.79, "direct_absorption_at_589_nm_per_μm": 0, "efficiency_of_an_ideal_solar_cell_0.5_μm_thick_by_direct_absorption_percent": 1.6}, "structure": {"cell": {"a": 9.863, "b": 11.608, "c": 14.484}, "sites": [["Cs", "4c", 0.0842, 0.25, 0.0469], ["Cs", "8d", 0.0784, 0.0129, 0.3267], ["Co", "4c", 0.1876, 0.25, 0.6051], ["I", "4c", 0.1396, 0.25, 0.7821], ["I", "4c", 0.3258, 0.25, 0.264], ["I", "4c", 0.4652, 0.25, 0.9921], ["I", "8d", 0.1913, 0.5578, 0.0629]], "relaxed_in": "r²SCAN+U+rVV10 (U = 2.3 eV on Co)", "starting_structure": "a measured one from the Crystallography Open Database"}, "ground_state": {"method": "r²SCAN+U+rVV10", "program": "dft", "energy_above_hull_meV_per_atom": 0, "magnetic_order": "antiferromagnetic"}, "notes_on_the_results": {"notes": ["Every transition is moved up by 0.82 eV, which makes the least direct gap 3.30 eV, as in HSE06. That is also its band gap, to within 0.02 eV.", "The transition across r²SCAN+U+rVV10's least direct gap, at the zone-boundary point k = (0, 0.5, 0), is weak: its Kane energy 2|p|²/m is 0.01 eV, as a mean over polarisations (0.01 along a, 0.00 along b and 0.03 along c). That is summed over the 2 transitions within about 0.03 eV of the lowest. The first transition at that point whose mean Kane energy is 1 eV or more lies 2.46 eV higher.", "The polarisations' onsets lie close together: their spread, from where one reaches 1 per μm to where all do, is 0.04 eV.", "Up to 10 eV, the mean ε₂, smoothed by 0.1 eV, has peaks of 1.0 at 3.9 eV, 0.65 at 5.3 eV and 5.6 at 8.0 eV.", "The remaining notes are on the crystal's structure and ground state.", "The ground state's band edges weren't searched for again with spin–orbit coupling, so its gap with that may be too wide."]}, "run_times": {"this_property": ["HSE06 single point with band energies (36 atoms, 4 k-points, bands at 2 k-points, spin-polarised): 3.8 min on 32 vCPUs (Intel Xeon).", "r²SCAN+U+rVV10 single point with independent-particle optics (36 atoms, 24 k-points, 12-point k-mesh for the optics, 547 bands, k·p interpolation between the k-points, spin-polarised): 13 min on 16 vCPUs (Intel Xeon).", "r²SCAN+U+rVV10 single point with independent-particle optics (36 atoms, 24 k-points, 1 k-point for the optics, 103 empty bands, spin-polarised): 15 min on 16 vCPUs (Intel Xeon).", "Together these used 9.5 vCPU-hours."]}}